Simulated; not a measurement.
{"formula": "CuZrF6", "space_group": "C2/m", "property": "band gap", "method": {"name": "HSE06, without phonons or spin–orbit coupling", "program": "dft", "known_error": "In our tests on 44 magnetic insulators of 3d metals, HSE06 missed the measured gap, mostly an edge of absorption, by 0.7 eV on average, and was usually too wide."}, "notes": ["Whether the gap is direct is judged in the zone of the magnetic cell, which is twice as large as the crystal's primitive cell and folds its bands.", "Excitations within a partly filled d shell can absorb light far below this gap.", "The remaining notes are on the crystal's structure and ground state.", "r²SCAN can choose the wrong magnetic order, or give one to a crystal that really has none."], "caution": "The crystal's structure or ground state is in some doubt; see the notes after the results.", "structure": {"cell": {"a": 7.774, "b": 7.913, "c": 5.615, "beta": 132.8}, "sites": [["Cu", "2a", 0, 0, 0], ["Zr", "2b", 0, 0.5, 0], ["F", "4g", 0, 0.2441, 0], ["F", "4i", 0.2012, 0, 0.9163], ["F", "4i", 0.3082, 0, 0.5251]], "relaxed_in": "r²SCAN", "starting_structure": "a calculated one from the Materials Project"}, "values": {"band_gap_eV": 4.78, "gap_type": "indirect, but nearly direct", "least_direct_gap_eV": 4.79, "sizes_of_the_largest_moments_within_atomic_spheres_μB": {"Cu": 0.85}}, "ground_state": {"method": "r²SCAN", "program": "dft", "energy_above_hull_meV_per_atom": 49, "band_gap_eV": 1.2, "magnetic_order": "antiferromagnetic"}, "notes_on_the_results": {"notes": ["The remaining notes are on the crystal's structure and ground state.", "Started from a learned potential's guess instead, DFT relaxes the crystal into another form, with space group P-1 and 14.32 Å³ per atom, which is 5 meV per atom lower."]}, "run_times": {"this_property": ["HSE06 single point with band energies (16 atoms, 32 k-points, bands at 3 k-points, spin-polarised): 60 s on 16 vCPUs (AMD EPYC)."]}}